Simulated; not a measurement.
{"kind": "a ferroelectric domain wall in a random alloy", "material": "Hf₀.₈₀₆Ti₀.₁₉₄O₂", "phase": "the polar orthorhombic phase (Pca2₁), with its long axis a, its polar and spacer layers of oxygen stacked along b, and its polar axis c. Its non-polar parent is taken as the cubic fluorite", "condition": "on its own relaxed lattice", "wall": "180° wall on (010), with the tetragonal pattern kept and the polar layers in register", "domains": "B is A under the operation (−a,b,−c) about a cation's site of the cubic fluorite. The tetragonal pattern is the oxygen columns' alternating shift along a.", "route": "As the wall moves, each oxygen stays within its own tetrahedron of cations.", "method": "Plane-wave PAW DFT at 0 K, with no applied field and no zero-point energy, in the DFT code, whose builds are named with the runs below. The main method is r²SCAN+rVV10, on whose forces the structures were relaxed. The periodic cell has 216 sites and two walls, and is 45 Å long. It holds one random arrangement (number 1), with the guests spread evenly over the planes, and its lattice is the single domain's, relaxed in the host's shape. The wall's energy is the mean of four walls, from two cells in which the domains have changed places, so that the alloy's local preference for either domain cancels. One wall was then put at four places, 5.0 Å apart, which climbing elastic bands join. The learned potential PET-MAD proposed starts and steps. It relaxed 6 shaken copies of each single domain, 11 of each place of the wall and several starting paths for each band, and DFT tried the lowest. A copy of a single domain in which a row had reversed wasn't counted, though in a rich alloy one can be lower. The values in r²SCAN, PBEsol, LDA and HSE06 are single points on the main method's structures, stretched as each one's lattice of the pure host is, which tend to agree better than separate relaxations would. At this wall the LDA can favour the form halfway through a step, where it usually has no point. So its barriers, which count from a band's ends, can lie far under its highest climbs, as they did by 21 to 69% in three alloys that are rich in Zr. In a rich alloy the pure host's stretch leaves the other methods under stress. The DFT code's energies are on a shifted 2×2×1 k-mesh, at a cutoff of 540 eV (510 in HSE06). Its search for lower electronic states was on for each of those points, which were closed shells, without spin. No mean is given in the LDA.", "numerical_checks": "One arrangement in a small cell is only a sample. Along one series of AlScN the wall's energy strayed from a smooth trend by up to about 20%. Barriers hold only for the cell that is named, since in AlN eight lone defects' effects on one changed by 100% of their mean size, on average, in a cell of twice the area.", "series": ["The 180° wall on (010), with the tetragonal pattern kept and the polar layers in register, moving so that each oxygen stays within its own tetrahedron of cations, in HfO₂ alloyed with Ti, in arrangement 1, changing the share of its Hf that is replaced", "The 180° wall on (010), with the tetragonal pattern kept and the polar layers in register, moving so that each oxygen stays within its own tetrahedron of cations, in HfO₂ with about 19% of its Hf replaced, in arrangement 1, changing the guests"], "lab_check": "No measured wall energy, barrier or binding energy was found for HfO₂ or ZrO₂, so these values are unchecked. Of the first twelve 180° walls calculated in Hf₀.₅Zr₀.₅O₂, the main method's lowest is the one that is locally Pbca, which is the one that has been imaged (PMC8814215). That is a weak test, since earlier calculations agree. A preprint's line scans find more La at two of HfO₂'s walls than in the domains (arXiv:2603.15041), and our mark, set beforehand, was that La paired with a vacancy binds by over 0.05 eV at more than half of the walls. It does so at four of the six that were calculated, one of them by only 0.07 eV, and the other two give no binding, since the vacancy hops. That too is weak, as it tests only a sign, and our rule for telling a hop was settled after those runs.", "wall_energy_mJ_per_m2": {"r²SCAN+rVV10": 243, "r²SCAN": 205, "PBEsol": 230, "LDA": 284}, "mean_barrier_of_the_three_steps_in_both_directions_mJ_per_m2": {"r²SCAN+rVV10": 55, "r²SCAN": 47, "PBEsol": 56}, "frame": "The wall lies in the xy plane, with the domain A above it and B below, and a step moves it upwards, so that B grows. From the non-polar parent, A's cations are shifted against its anions towards +x, and B's towards −x, and at a 90° wall both towards +z as well. A row is a line of atoms along x.", "steps": [{"band": 1, "cations_beside_the_oxygens_that_move": {"Hf": 7, "Ti": 1}, "barrier_upwards_and_downwards_eV": {"r²SCAN+rVV10": [0.252, 0.154], "r²SCAN": [0.235, 0.14], "PBEsol": [0.258, 0.159], "LDA": [0.285, 0.178]}}, {"band": 2, "cations_beside_the_oxygens_that_move": {"Hf": 13, "Ti": 3}, "barrier_upwards_and_downwards_eV": {"r²SCAN+rVV10": [0.1, 0.376], "r²SCAN": [0.044, 0.35], "PBEsol": [0.104, 0.354], "LDA": [0.176, 0.39]}}, {"band": 3, "cations_beside_the_oxygens_that_move": {"Hf": 7, "Ti": 1}, "barrier_upwards_and_downwards_eV": {"r²SCAN+rVV10": [0.053, 0.131], "r²SCAN": [0.035, 0.118], "PBEsol": [0.054, 0.154], "LDA": [0.081, 0.17]}}], "in_r²SCAN+rVV10": {"lattice_Å": {"a": 5.215, "b": 4.957, "c": 5.002}, "shift_between_the_domains_as_a_share_of_the_pure_host's": 0.949, "wall's_area_in_the_cell_Å2": 52.2, "pure_host's_wall_energy_mJ_per_m2": 420, "bonds_and_charges": {"about": "An ion's neighbours are the counter-ions within 1.27 times the mean of its three shortest bonds.", "in_a_single_domain": {"O": {"least_and_most_Bader_charge": [-1.38, -1.21]}, "Hf": {"ions_by_number_of_neighbours": {"7": 58}, "shortest_mean_longest_bond_Å": [1.997, 2.14, 2.371], "least_and_most_Bader_charge": [2.72, 2.74]}, "Ti": {"ions_by_number_of_neighbours": {"6": 4, "7": 10}, "shortest_mean_longest_bond_Å": [1.835, 2.057, 2.41], "least_and_most_Bader_charge": [2.35, 2.37]}}, "within_2.9_Å_of_the_walls": {"O": {"least_and_most_Bader_charge": [-1.38, -1.22]}, "Hf": {"ions_by_number_of_neighbours": {"6": 4, "7": 8, "8": 2}, "shortest_mean_longest_bond_Å": [1.986, 2.155, 2.565], "least_and_most_Bader_charge": [2.72, 2.75]}, "Ti": {"ions_by_number_of_neighbours": {"6": 2}, "shortest_mean_longest_bond_Å": [1.851, 1.998, 2.215], "least_and_most_Bader_charge": [2.35, 2.36]}}}}, "gap_on_the_k-mesh,_which_misses_Γ,_in_a_single_domain_and_with_the_walls_eV": {"r²SCAN+rVV10": [3.24, 3.32]}, "structure_in_r²SCAN+rVV10": {"about": "The atoms within 2.9 Å of the plane where the domains were joined, in Å.", "cell": [[5.002, 5.215, 0.0], [-5.002, 5.215, 0.0], [-0.147, -0.121, 44.819]], "atoms": ["O 1.678 1.753 -2.809", "O -0.812 5.857 -2.648", "O 1.647 4.407 -2.204", "O 4.138 3.251 -2.191", "O 1.707 6.995 -2.824", "O -0.849 0.687 -2.797", "O -3.395 4.368 -2.275", "O -0.761 3.237 -2.183", "Hf -0.051 -0.179 -1.181", "Hf 2.428 2.649 -1.144", "Ti 0.058 4.945 -1.292", "Hf -2.533 2.685 -1.204", "O 1.077 1.093 -0.049", "O -1.516 6.801 0.238", "O 1.151 3.639 0.125", "O 3.601 4.192 0.094", "O 1.012 6.216 -0.169", "O -1.458 1.499 0.059", "O -3.858 3.617 0.043", "O -1.309 4.235 -0.062", "Hf -0.209 2.649 1.276", "Hf -2.613 5.203 1.207", "Hf -0.244 7.961 1.310", "Hf 2.208 5.243 1.244", "O 0.982 1.847 2.748", "O -1.585 6.101 2.789", "O 0.610 4.477 2.410", "O 3.165 3.460 2.479", "O 0.977 6.938 2.571", "O -1.524 0.922 2.643", "O -4.285 4.462 2.272", "O -1.822 3.473 2.227"]}, "run_times": ["r²SCAN+rVV10 relaxation of the unit cell, with starts or steps proposed by the learned potential PET-MAD, and its Berry phases (12 atoms): 73 s on 8 vCPUs (AMD EPYC).", "r²SCAN+rVV10 relaxations and elastic bands of a clean wall in the DFT code, with starts or steps proposed by the learned potential PET-MAD (108 atoms): 2,751 s on 8 vCPUs (AMD EPYC).", "r²SCAN+rVV10 single points, with a search for lower electronic states (108 atoms): 905 s on 8 vCPUs (AMD EPYC).", "r²SCAN+rVV10 relaxations of the alloy's two single domains, in the DFT code, with starts or steps proposed by the learned potential PET-MAD (216 atoms): 1,365 s on 16 vCPUs (AMD EPYC).", "r²SCAN+rVV10 relaxations of the alloy with the wall at one place, in the DFT code, with starts or steps proposed by the learned potential PET-MAD, 5 runs (216 atoms): 363 to 726 s each on 16 vCPUs (AMD EPYC, Intel Xeon).", "r²SCAN+rVV10 elastic bands of one step of the wall, in the DFT code, with starts or steps proposed by the learned potential PET-MAD, 3 runs (216 atoms): 3,404 to 5,786 s each on 16 vCPUs (AMD EPYC, Intel Xeon).", "r²SCAN+rVV10 single points, with a search for lower electronic states (216 atoms): 3,360 s on 16 vCPUs (AMD EPYC).", "r²SCAN relaxation of the unit cell, with starts or steps proposed by the learned potential PET-MAD, and its Berry phases (12 atoms): 61 s on 8 vCPUs (AMD EPYC).", "r²SCAN single points, with a search for lower electronic states (216 atoms): 3,575 s on 16 vCPUs (Intel Xeon 6975P-C).", "PBEsol relaxation of the unit cell, with starts or steps proposed by the learned potential PET-MAD, and its Berry phases (12 atoms): 63 s on 8 vCPUs (AMD EPYC).", "PBEsol single points, with a search for lower electronic states (216 atoms): 2,285 s on 16 vCPUs (Intel Xeon).", "LDA relaxation of the unit cell, with starts or steps proposed by the learned potential PET-MAD, and its Berry phases (12 atoms): 55 s on 8 vCPUs (AMD EPYC).", "LDA single points, with a search for lower electronic states (216 atoms): 894 s on 16 vCPUs (Intel Xeon).", "HSE06 relaxation of the unit cell, with starts or steps proposed by the learned potential PET-MAD (12 atoms): 63 s on 8 vCPUs (AMD EPYC).", "HSE06 single points, with a search for lower electronic states (216 atoms): 9,703 s on 32 vCPUs (AMD EPYC)."]}